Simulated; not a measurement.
{"subject": "Segregation of Mg in place of Ni to the coincidence interface of NiAl(110) with O-terminated α-quartz SiO2(0001)", "series": ["Guests in place of Ni at the coincidence interface of NiAl(110) with O-terminated α-quartz SiO2(0001), in which the guest changes", "Mg in place of Ni at the interfaces of NiAl (CsCl type), in which the other material or the faces that meet changes"], "method": "Plane-wave PAW r²SCAN, at a cutoff of 540 eV, with no spin–orbit coupling, zero-point energy or entropy. The periodic cell has 320 sites and one guest for every 1.74 nm² of the interface, 8.6 Å from its images. Its size is fixed, and its second interface, whose atoms are held, is 12.1 Å away across the NiAl. The learned potential PET-MAD proposed forms at the interface from 114 starts. r²SCAN relaxed 6 of those forms, mostly the likeliest to be lowest. The perfect crystal, in a cell of 128 sites, was searched likewise. Throughout, the perfect crystal included, the guest replaces one Ni atom. It may prefer another sort of site, which isn't compared here. A guest beside a vacancy wasn't tried, and a large one may lie lower there. Nor was it tried on the sites of the SiO2 or inside that, where it may lie lower. Relaxations ran to 0.015 eV/Å, looser than the program's default, on 2 k-points with a Gaussian smearing of 0.25 eV. Each energy is a single point on 14 k-points, at a smearing of 0.15 eV, with a search for lower electronic states, extrapolated to no smearing. In those the program solves a few k-points and interpolates to the rest, which isn't its default, and the search's trials take a coarser mesh. The other cells' meshes are about as dense. The other methods are such single points on r²SCAN's lowest structures, scaled to their own volume of NiAl: PBEsol (510 eV, lengths × 0.9993) and RPBE (510 eV, lengths × 1.0186). Neighbours are an element's atoms up to 1.25 times as far as its nearest. A segregation energy is a form's energy less that of the guest's lowest form in the perfect crystal, so a negative one means that the interface binds it. Whether the guest would dissolve or precipitate isn't tested.", "known_errors": "In our tests on 6 cases at interfaces, twice the area moved the lowest segregation energy by 0.04 eV on average (8% of the mean size, and at most 0.11 eV), and the change in the work of separation by 0.07 eV on average (8% of the mean size, and at most 0.18 eV). Harder searches on other potentials found a form over 0.05 eV lower, in the bulk or at the interface, in none of 20 random cases, and on the faces in 4 of 20. None of those tests had a compound wire or SiO2. ", "lab_check": "Too few measurements could be compared to pass or fail our segregation energies at interfaces. Against the only one, a loosely measured enthalpy at Al's interface with Al₂O₃, r²SCAN bound the guest too weakly, by 57% of the measured size.", "clean_interface": {"method": "r²SCAN", "surface_cells_of_wire_and_partner": [15, 8], "angle_between_their_shortest_lattice_vectors_deg": 30.0, "wire_strain_percent": 0, "partner_principal_strains_percent": [2.9, 0.8], "wire_thickness_A": 12.1, "partner_thickness_A": 10.9, "wire_atoms_in_a_full_layer": 30, "wire_atoms_added_at_the_interface": 4, "wires_outer_layers": [{"atoms": 5, "spacing_from_the_partners_first_layer_A": 0.46}, {"atoms": 29, "spacing_from_the_partners_first_layer_A": 2.39}], "pairs_across_the_interface": {"Al-O": {"shortest_A": 1.72, "within_2.24_A": {"pairs_per_nm2": 14.4, "mean_A": 1.88}}, "Al-Si": {"shortest_A": 2.82}, "Ni-O": {"shortest_A": 2.18, "within_2.28_A": {"pairs_per_nm2": 1.1, "mean_A": 2.21}}, "Ni-Si": {"shortest_A": 3.21}}, "work_of_separation_J_m2": 5.68, "parted_face": "The faces keep the interface's own arrangement or number of atoms, so they aren't both perfect.", "work_of_adhesion_against_a_perfect_face_J_m2": 5.0, "work_of_parting_one_layer_within_the_wire_J_m2": 3.37, "bonds_that_the_partners_bare_face_formed_A": {"O-O": [1.44, 1.61, 1.61, 1.61, 1.61, 1.62, 1.62]}, "partner": "Every layer of it has distorted, by 0.31 to 1.19 Å.", "found_by": "learned potentials' searches over translations and the number of the wire's formula units, with the lowest forms relaxed in r²SCAN. The orientation and termination were chosen, and the interface was kept sharp.", "antisites": "The clean interface already has Ni on sites of the crystal's Al (1.3 to 1.6 Å from the plane). Sites here are named by their atoms in the clean cell. So a guest or vacancy in such an atom's place is really on the other sublattice, and its binding includes that antisite's removal, while the other element in its place restores the crystal's order."}, "in_the_perfect_crystal": [{"form": "in place of Ni", "r²SCAN": {"site_without_the_guest": {"neighbours": "8 Al at a mean 2.48 Å and 6 Ni at a mean 2.86 Å", "Voronoi_volume_A3": 11.7}, "guest_to_neighbours_A": {"Al": [2.61, 2.61, 2.61, 2.61, 2.61, 2.61, 2.61, 2.61], "Ni": [2.83, 2.83, 2.83, 2.83, 2.83, 2.83]}, "guest_Voronoi_volume_A3": 13.0, "largest_move_of_the_host_A": 0.13, "guest_Bader_charge_e": 1.56}}], "at_the_interface": [{"form": "off its site, 0.7 Å from the plane, towards the SiO2, with one Ni site left empty 2.5 Å away", "such_places_per_nm2": 0.57, "r²SCAN": {"site_without_the_guest": {"neighbours": "5 Al at a mean 2.44 Å, 4 Ni at a mean 2.68 Å and 2 O at a mean 2.97 Å", "Voronoi_volume_A3": 14.7}, "guest_off_that_site_A": 2.55, "guest_to_neighbours_A": {"O": [1.94, 2.06, 2.09], "Ni": [2.66]}, "guest_Voronoi_volume_A3": 15.4, "largest_move_of_the_host_A": 0.8, "guest_Bader_charge_e": 1.7, "segregation_energy_eV": -3.38}}, {"form": "off its site, 0.7 Å from the plane, towards the SiO2, with one Ni site left empty 2.3 Å away", "such_places_per_nm2": 0.57, "r²SCAN": {"site_without_the_guest": {"neighbours": "5 Al at a mean 2.44 Å, 5 Ni at a mean 2.75 Å and 3 O at a mean 3.20 Å", "Voronoi_volume_A3": 13.8}, "guest_off_that_site_A": 2.27, "guest_to_neighbours_A": {"O": [2.03, 2.17, 2.22, 2.23, 2.34]}, "guest_Voronoi_volume_A3": 13.7, "largest_move_of_the_host_A": 0.91, "guest_Bader_charge_e": 1.74, "segregation_energy_eV": -3.18}}, {"form": "off its site, 0.5 Å from the plane, towards the SiO2, with one Ni site left empty 2.0 Å away", "such_places_per_nm2": 0.57, "r²SCAN": {"site_without_the_guest": {"neighbours": "1 O at a mean 2.24 Å, 6 Al at a mean 2.52 Å and 3 Ni at a mean 2.77 Å", "Voronoi_volume_A3": 13.5}, "guest_off_that_site_A": 2.01, "guest_to_neighbours_A": {"O": [1.95, 2.12, 2.39]}, "guest_Voronoi_volume_A3": 15.6, "largest_move_of_the_host_A": 0.37, "guest_Bader_charge_e": 1.68, "segregation_energy_eV": -2.94}}, {"form": "in place of Ni, 1.1 Å from the plane", "such_places_per_nm2": 0.57, "r²SCAN": {"site_without_the_guest": {"neighbours": "5 Ni at a mean 2.43 Å and 5 Al at a mean 2.67 Å", "Voronoi_volume_A3": 14.8}, "guest_off_that_site_A": 0.61, "guest_to_neighbours_A": {"O": [2.34, 2.9], "Ni": [2.58, 2.63, 2.66, 2.67, 2.73], "Al": [2.8, 2.91, 3.02, 3.05, 3.19]}, "guest_Voronoi_volume_A3": 16.5, "largest_move_of_the_host_A": 0.91, "guest_Bader_charge_e": 1.6, "segregation_energy_eV": -2.74}}, {"form": "off its site, 0.8 Å from the plane, towards the SiO2, with one Ni site (the roomiest) left empty 2.5 Å away", "such_places_per_nm2": 0.57, "r²SCAN": {"site_without_the_guest": {"neighbours": "6 Al at a mean 2.50 Å and 4 Ni at a mean 2.80 Å", "Voronoi_volume_A3": 15.5}, "guest_off_that_site_A": 2.47, "guest_to_neighbours_A": {"O": [2.07, 2.1, 2.28, 2.3], "Si": [2.67, 3.21, 3.24], "Al": [2.85, 3.08, 3.15, 3.29]}, "guest_Voronoi_volume_A3": 14.8, "largest_move_of_the_host_A": 1.01, "guest_Bader_charge_e": 1.7, "segregation_energy_eV": -2.63}}, {"form": "in place of Ni, 0.8 Å from the plane", "such_places_per_nm2": 0.57, "r²SCAN": {"site_without_the_guest": {"neighbours": "1 O at a mean 2.35 Å, 5 Al at a mean 2.46 Å and 5 Ni at a mean 2.73 Å", "Voronoi_volume_A3": 13.6}, "guest_off_that_site_A": 0.64, "guest_to_neighbours_A": {"O": [1.96], "Ni": [2.53, 2.85, 3.0], "Al": [2.59, 2.79, 2.86, 2.9, 3.03, 3.09]}, "guest_Voronoi_volume_A3": 16.8, "largest_move_of_the_host_A": 0.52, "guest_Bader_charge_e": 1.59, "segregation_energy_eV": -2.52}}], "lowest_form": {"segregation_energy_eV": {"r²SCAN": -3.38, "PBEsol": -3.17, "RPBE": -3.05}, "agreement": "The methods agree on the sign. In r²SCAN, PBEsol and RPBE the interface binds the guest. They span 0.33 eV, or 10% of the largest."}, "cohesion": {"method": "The cell is parted between its two materials by 13 Å of vacuum, with a dipole correction, and relaxed. The change in the work of separation is the guest's energy on the faces less that in its lowest form at the interface (Rice and Wang's measure), so a positive one strengthens it and a negative one embrittles it. This is ideal brittle parting, with no plasticity, and it matters only as far as the guest gathers there. r²SCAN relaxed 3 of the potential's forms on the faces. The two materials stay joined at the cell's second interface.", "lab_check": "This sort missed its lab check, of the sign of a guest's effect on adhesion. With the guest in the lowest form that counted on either face, r²SCAN (in some cases r²SCAN+rVV10) had the right sign in 12 of 13 cases where it lowers a measured adhesion, and in 6 of 11 where it raises one (3 of 11 before we found values on oxides' faces unsound, and stopped counting them). With the guest kept on the wire's face those were 9 of 13 and 9 of 11. Most of the measurements are loose, and a bare face can be far more reactive than a real one.", "doubts": ["The bare oxygen-rich face is far more reactive than a real one, and the lowest way of pairing its oxygens wasn't searched for.", "Some of these results are doubtful; see the notes after them."], "with_the_guest_on_the_face_of_the_wire": {"form": "in place of Ni, 1.6 Å beneath the outermost plane of the face of NiAl, though open to the vacuum", "r²SCAN": {"site_without_the_guest": {"neighbours": "5 Ni at a mean 2.51 Å and 5 Al at a mean 2.72 Å"}, "guest_off_that_site_A": 0.53, "guest_to_neighbours_A": {"Ni": [2.57, 2.58, 2.68, 2.79, 2.8], "Al": [2.91, 2.94, 2.95, 3.16, 3.25]}, "largest_move_of_the_host_A": 0.61, "guest_Bader_charge_e": 1.53, "change_in_work_function_eV": 0.0, "segregation_energy_eV": -3.35}, "change_in_work_of_separation_eV_per_guest": {"r²SCAN": 0.03, "PBEsol": -0.11, "RPBE": 0.09}, "at_this_coverage": {"r²SCAN": {"J_m2": 0.0, "percent_of_the_clean_work": 0.0}}, "agreement": "The methods disagree on the sign. In PBEsol it lowers the work of this parting, which may not be the easiest. In RPBE it raises the work of this parting, which may not be the easiest. In r²SCAN the value is within 0.05 eV of zero. They span 0.20 eV, or 182% of the largest."}, "with_the_guest_on_the_face_of_the_other_material": "No value is given. That parting may be the easier one.", "notes_on_the_results": {"doubts": ["In r²SCAN, PBEsol and RPBE, on the faces, the cell without the guest is magnetic, and the guest can change its moments.", "The clean NiAl parts more easily within itself, so this isn't where the joint would break, and its own atoms may also gain by staying on the other face.", "So its faces are metastable, and the value of a guest that disturbs them is unsure by up to about 1.0 eV."]}}, "structure": {"about": "The lowest form at the interface, relaxed in r²SCAN, in Å, from the guest outwards. The interface is normal to z.", "cell": [[8.591, 0.0, 0.0], [0.0, 20.248, 0.0], [-0.206, -1.118, 22.998]], "atoms": "Mg 0.00 0.00 0.00; O -0.12 1.92 -0.17; O -1.38 -1.53 -0.12; O 0.27 -1.21 1.68; Ni 1.70 0.20 -2.03; Si -0.72 -2.44 1.09; Al 0.39 -1.80 -2.10; O -1.16 1.68 2.13; Si -0.58 2.83 1.11; Al 0.13 2.49 -1.92; O 3.03 1.14 -0.48; O 2.82 -0.68 1.54; Si 1.68 -1.22 2.58; Al -2.63 -1.89 -1.50; O 0.26 -3.67 0.87; Si 3.83 0.08 0.47; Si -2.64 1.13 2.61; Al 0.20 0.30 -3.87; O -3.58 0.84 1.31; O -1.90 -2.93 2.03; O 1.48 -0.17 3.77; O 0.82 3.73 1.51; Al 3.19 -1.82 -1.88; O -2.48 -0.29 3.36; O -4.16 -1.08 -0.56; Ni -1.34 -1.64 -3.80; O -1.58 3.99 0.80; Ni -2.64 2.55 -2.37; Al 3.18 2.42 -1.80; Ni -1.14 -3.78 -2.17; O 1.41 2.44 3.58; O 1.85 -2.69 3.23; Al -2.64 0.46 -3.80; Ni 1.73 -3.74 -2.31; Ni 1.80 -1.70 -4.06; Ni 1.68 2.26 -3.84; Al 0.97 -4.68 -0.31; Ni -1.08 2.38 -4.14; Si 1.46 1.21 4.60; Al 3.16 0.32 -3.96; Al -2.72 4.25 -0.52; Si 1.70 3.88 2.96; Al 1.27 5.01 0.04; Ni -1.18 4.47 -2.37; Ni 1.60 4.44 -2.19; O -3.22 2.23 3.63; Al 0.21 -3.72 -4.09; Si -2.99 -1.32 4.51; Si -3.03 -3.78 2.81; O 0.11 1.24 5.48; O -4.18 3.80 0.38; Ni -3.98 -1.66 -3.90; O 3.26 4.12 2.70; O 2.61 -5.32 0.14; Ni -3.99 -3.80 -2.18; O -3.49 -2.74 3.95; Si 1.42 -3.79 4.38; O -1.77 -1.49 5.53; Ni -1.21 0.35 -5.92; Al 0.28 4.37 -4.22; Al -2.60 -3.72 -4.05; Al 0.20 -1.67 -5.94; Ni 0.24 -5.77 -2.19; O 0.26 -3.16 5.31; Ni 1.67 0.30 -5.96; O -4.28 -4.14 1.85; O 2.79 1.37 5.48; Ni -4.21 2.39 -4.13; O 0.82 -5.13 3.67; O 2.62 5.75 0.82; Al 3.20 -3.71 -4.09; Si 3.86 4.90 1.38; O 0.15 6.42 0.12; O 1.10 5.08 3.82; Si -2.91 3.49 4.61; Ni -4.20 4.39 -2.42; Al 0.28 2.34 -6.11; Al -2.55 -5.72 -1.96; O -1.60 3.22 5.51; O -2.50 4.80 3.77; Al -2.65 4.37 -4.19; O -2.41 -5.12 3.45; Al -2.61 -1.65 -5.94; Al 0.04 6.49 -1.82; Al 3.07 -5.75 -1.75; Si -0.64 -2.29 6.35; Al 2.97 4.39 -4.24; Si 3.66 -5.56 1.38; O -4.31 -0.73 5.22; Si -0.52 2.43 6.40; Al 3.18 -1.67 -6.01; Al -2.64 2.36 -6.10; O -3.52 5.96 1.68; O -1.07 6.63 2.48; O 0.28 -1.15 7.06; O 0.48 -6.95 1.67; Ni -1.25 -5.74 -4.11; Ni -1.23 -3.71 -6.04; Ni -2.77 6.35 -2.03; O 2.73 -4.16 5.25; Ni -4.03 0.36 -5.99; Al 3.05 2.35 -6.13; Ni 1.73 -5.71 -4.09; Ni 1.70 -3.69 -6.02; Si 1.33 -6.53 3.01; Si -2.55 6.19 2.96; Si 3.74 0.34 6.28; O 2.86 -6.23 2.61; Al 3.17 6.42 -2.01; Si -0.45 7.48 1.23; O -3.79 -6.55 0.92; Ni -1.19 4.35 -6.19; Ni -1.20 6.40 -4.07; O 0.73 3.31 6.91; Ni 1.60 6.44 -4.03; Ni 1.63 4.40 -6.30; O -4.24 3.73 5.49; O -3.56 1.00 6.98; O 2.82 -0.31 7.41; O -1.63 -7.82 0.15; Al 0.21 0.34 -8.04; O -1.25 1.91 7.72; Si 1.64 6.38 4.65; Ni -4.04 -5.76 -4.05; Ni -4.00 -3.73 -6.04; Ni -1.29 -7.79 -2.02; Si -2.64 -6.29 4.54; Si 1.63 -1.23 7.94; Ni -1.25 -1.65 -7.96; O -1.35 -3.22 7.45; Ni 1.71 -7.76 -2.16; Ni 1.69 -1.69 -7.95; Si -0.34 -8.25 1.04; Al 0.23 -5.73 -6.05; Al -3.15 7.82 -0.17; O -1.61 8.30 0.50; O -1.30 -6.39 5.45; Al -2.63 0.35 -8.11; Ni -1.22 2.35 -8.17; Ni -4.10 4.39 -6.17; O 2.91 5.95 5.54; Al 0.21 -7.71 -3.94; O 2.15 7.55 3.67; Al 3.13 0.34 -8.07; Ni -4.12 6.39 -4.18; O 2.11 -2.74 7.96; Ni 1.66 2.34 -8.21; O 0.67 8.49 1.79; Al -3.43 -8.03 0.13; Si -2.63 1.28 8.27; Si 3.76 -4.88 6.26; Al -2.64 -5.77 -6.08; Al 0.20 -3.71 -7.98; O 0.39 6.88 5.52; Al 0.19 6.40 -6.10; Ni -1.32 8.50 -2.09; O 1.36 -7.75 4.06; O -3.86 -3.82 7.02; Ni 1.72 8.45 -2.16; O -3.24 7.33 3.85; Al 3.14 -5.75 -6.05; Ni -4.01 -7.69 -2.21; Si 3.79 4.94 6.43; O -3.94 -5.95 5.43; Ni -3.99 -1.68 -7.99; O -2.84 -7.74 3.84; Si 1.60 3.66 8.23; Al -2.59 -7.78 -4.07; Al -2.64 6.40 -6.12; O 0.52 -9.23 0.11; Al -2.59 -3.72 -8.06; Al 3.08 -7.76 -4.04; Al 0.19 8.44 -3.98; O -0.93 -8.97 2.40; O 2.87 4.49 7.67; Al 0.18 4.36 -8.26; Si -2.76 -3.58 8.21; Al 3.14 -3.71 -8.02; Al 3.04 6.42 -6.13; Ni -4.05 2.36 -8.17; O -2.13 0.06 9.21; Si 1.62 8.92 3.02; O -4.25 8.53 0.96; O 1.37 -0.61 9.47; O -3.47 5.65 6.98; Al -2.64 4.37 -8.21; Ni -4.10 8.47 -2.24; Al -2.64 8.39 -4.07; O 2.25 2.49 9.17; O 2.95 -5.72 7.38; Al 3.10 4.36 -8.23; Si -2.40 -9.07 3.04; Al 3.05 8.43 -4.11; Ni -1.18 -7.75 -6.03; Ni 1.63 -7.73 -5.99; Si -0.73 -7.45 6.52; Al 0.28 -9.81 -1.57; O 3.52 -9.30 0.06; Ni 1.72 -5.72 -8.02; O 0.56 -6.86 7.26; Al 0.20 -1.69 -9.86; Ni -1.23 -5.76 -8.09; O -3.44 -9.24 1.76; O -1.09 6.42 7.61; O -3.26 -2.36 9.18; Si -0.62 7.56 6.58; O -3.45 2.26 9.27; Ni 1.67 0.29 -10.07; O -1.89 8.25 5.88; Si -3.02 8.60 4.81; Al 2.27 -3.70 9.36; Ni -1.25 0.32 -10.24; O 0.64 4.40 9.33; Al -2.70 -9.78 -2.11; Al 3.16 -9.73 -1.71; O 1.07 -5.05 9.03; Si 1.15 -9.07 4.97; Ni -1.22 6.39 -8.13; Ni -1.19 8.43 -6.03; Ni 1.60 6.40 -8.12; Al 0.24 2.32 -10.20; Ni 1.59 8.43 -6.03; Si -2.53 6.00 8.24; Si 1.71 -6.33 8.23; O -0.21 -8.82 5.82; Al 3.18 -1.72 -9.93; Al -2.62 -1.70 -10.12; Ni -1.13 -9.78 -3.92; O 2.80 9.91 2.51; Ni 1.64 -9.77 -3.89; O -2.27 4.75 9.26; Ni -4.06 -7.80 -6.03; Ni 1.60 -3.69 -9.88; O -2.60 -4.89 9.12; O 0.88 9.80 4.16; Ni -4.06 -5.76 -8.12; Al -2.62 2.34 -10.19; Si 3.89 9.99 1.32; Al -2.81 -1.10 10.39; Al 0.10 -0.95 10.82; Ni -1.19 -3.76 -10.14; Al 3.09 2.33 -10.23; O -2.55 9.88 3.95; Ni 1.40 1.33 10.80; O -1.94 -7.76 7.54; Ni -1.31 1.23 10.91; Ni -3.98 0.31 -10.34; Ni -4.08 6.39 -8.13; Ni -4.07 8.46 -6.07; Al 0.23 -7.76 -8.04; Al 2.80 -0.87 10.81; Al -0.02 3.35 10.70; O 2.49 -9.25 5.90; Ni 1.65 4.35 -10.27; O 4.16 8.96 5.52; Ni -1.31 4.39 -10.40; Al -2.87 3.49 10.44; Ni -4.13 -9.80 -4.05; Ni -3.95 -3.70 -10.01; O 0.12 8.76 7.34; Al 0.29 -5.72 -9.92; Al 0.22 -9.77 -5.98; Al -2.64 -7.78 -8.08; Al 2.91 3.26 10.72; Al 3.08 -7.77 -8.02; Ni -1.16 -2.95 11.16; Al 0.19 8.43 -8.11; Ni -4.26 1.09 10.91; Al -2.61 -9.80 -6.02; Ni 1.46 -2.92 11.36; Al 0.24 -4.97 10.77; Al 3.03 -9.79 -6.02; Ni -4.02 4.37 -10.34; Al -2.67 -5.77 -10.10; Al -2.64 8.43 -8.08; Al 0.18 6.40 -10.14; O -3.21 7.23 9.02; Al 3.11 -5.69 -10.13; Al 3.05 8.42 -8.06; Ni 4.08 -2.95 10.97; O 2.23 -7.42 9.28; O 2.70 9.13 7.72; Al -2.91 -5.00 10.85; Al -2.68 6.44 -10.12; Al 3.04 6.39 -10.06; Ni 1.47 5.34 11.02; O 1.32 7.79 9.49; Ni -1.48 5.52 11.01; Si 1.26 9.06 8.43; Si -2.85 -8.79 8.36; O -3.82 -9.56 7.33; Ni 2.87 -5.00 11.26; Si 3.52 -10.29 6.60; Ni 1.68 -7.72 -10.00; Ni -1.12 -7.77 -10.12; Ni 4.11 5.37 11.06; O -3.79 -8.13 9.54; Al 0.03 7.43 10.83; Ni -1.22 -6.91 11.21; Ni 1.63 8.38 -10.12; Ni 1.59 10.45 -8.00; Ni -1.18 10.46 -8.07; Ni 1.27 -7.15 11.12; Ni -1.26 8.48 -10.18; Ni -4.18 -7.75 -10.11; Al 2.74 7.50 10.80; Al -3.04 7.48 10.74; O -1.81 -9.57 9.39; O 0.92 -9.85 9.24; Al -0.19 -8.98 10.37; Al 3.20 -8.43 10.42; Ni -4.09 10.45 -8.01; Ni -4.12 8.44 -10.11; Al -2.81 -8.81 11.01; Ni -1.58 9.30 11.11; Al 0.27 10.48 -10.15; Al 3.03 10.42 -9.93; Al -2.68 10.49 -9.98; Ni 1.83 -10.28 11.09; Ni -4.38 9.48 11.20"}, "run_times": ["relaxations with the learned potential PET-MAD, which propose the guest's sites, 3 runs (128 to 320 atoms): 60 to 3,786 s each on 16 vCPUs (AMD EPYC).", "r²SCAN relaxation, 2 runs (128 atoms): 140 to 179 s each on 8 vCPUs (AMD EPYC, Intel Xeon 6975P-C).", "r²SCAN single point, with a search for lower electronic states, in the DFT code, 10 runs (128 to 320 atoms): 38 to 486 s each on one H100.", "PBEsol stresses of the perfect crystal, for its lattice, in the DFT code (2 atoms): 5 s on 16 vCPUs (AMD EPYC).", "PBEsol single point, with a search for lower electronic states, in the DFT code, 4 runs (128 to 320 atoms): 24 to 135 s each on one H100.", "PBEsol single point, with a search for lower electronic states, in the DFT code, 3 runs (128 to 320 atoms): 19 to 124 s each on one H200.", "RPBE stresses of the perfect crystal, for its lattice, in the DFT code (2 atoms): 7 s on 16 vCPUs (AMD EPYC).", "RPBE single point, with a search for lower electronic states, in the DFT code, 5 runs (128 to 320 atoms): 23 to 151 s each on one H100.", "r²SCAN relaxation, 2 runs (320 atoms): 22 to 61 s each on one H200.", "r²SCAN relaxation, 16 runs (320 atoms): 18 to 109 s each on one H100.", "r²SCAN single point, with a search for lower electronic states, in the DFT code, 2 runs (320 atoms): 98 to 514 s each on one H200.", "RPBE single point, with a search for lower electronic states, in the DFT code, 2 runs (320 atoms): 40 to 150 s each on one H200."]}